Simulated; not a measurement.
{"series": "Ions by the loss of OMe from V(OMe)ₙ, in the gas", "what_changes": "the number of OMe ligands, n", "about": "These values are gathered from the members' own records, and the series may have further members that aren't given here. A pair of members is compared in the methods that have both. The methods disagree on it if two put it in opposite orders, each by more than any stated margin, and it's otherwise too close to tell if one is within that margin. Signs are counted likewise. A percentage is null where the mean size is within the margin. Agreement between methods doesn't show that they're right.", "quantities": [{"quantity": "the threshold at 0 K of dissociative attachment, with the electron on what is lost, in eV", "methods_and_checks": ["A threshold is the least energy that an electron has to bring for the parts at rest, with no barrier or resonance calculated, and a negative one means that the step gives out energy. Single points in PySCF, in a triple-zeta basis with diffuse functions (quadruple zeta for CCSD(T)), on ωB97X-D3(BJ) structures, with a shared spin–orbit shift and, unless the value is vertical, zero-point energy. A member may never have been made. Each ion has the lowest form that any start reached. Other isomers weren't searched for, and may lie lower. Thresholds of attachment aren't checked against measurements."], "members": [{"member": "e⁻ + V(OMe) → V + OCH3⁻", "note": "The methods disagree on the spin of V: the sextet is lower in PBE0-D3(BJ) and r²SCAN-D4, by up to 0.53 eV. The relaxed V is taken as the quartet in every method.", "ωB97M-V": 2.24, "PBE0-D3(BJ)": 2.75, "r²SCAN-D4": 2.98, "B2GP-PLYP-D3(BJ)": 2.24, "CCSD(T)": 2.34}, {"member": "e⁻ + V(OMe)2 → V(OMe) + OCH3⁻", "ωB97M-V": 3.26, "PBE0-D3(BJ)": 3.23, "r²SCAN-D4": 3.24, "B2GP-PLYP-D3(BJ)": 3.45, "CCSD(T)": 3.56}, {"member": "e⁻ + V(OMe)3 → V(OMe)2 + OCH3⁻", "ωB97M-V": 1.86, "PBE0-D3(BJ)": 1.85, "r²SCAN-D4": 2.03, "B2GP-PLYP-D3(BJ)": 1.89, "CCSD(T)": 2.01}, {"member": "e⁻ + V(OMe)4 → V(OMe)3 + OCH3⁻", "ωB97M-V": 1.9, "PBE0-D3(BJ)": 1.98, "r²SCAN-D4": 2.34, "B2GP-PLYP-D3(BJ)": 2.22}], "agreement": {"margin": 0.05, "all methods": {"on_each_member's_sign": {"agree": 4, "disagree": 0}, "on_each_pair's_order": {"agree": 4, "disagree": 0, "too_close_to_tell": 2}}, "PBE0-D3(BJ) against ωB97M-V": {"on_each_member's_sign": {"agree": 4, "disagree": 0}, "on_each_pair's_order": {"agree": 5, "disagree": 0, "too_close_to_tell": 1}, "mean_difference": 0.138, "mean_absolute_difference_as_percent_of_the_mean_size": 6.8, "mean_absolute_difference_in_changes_between_members_as_percent_of_their_mean_size": 37.7}, "r²SCAN-D4 against ωB97M-V": {"on_each_member's_sign": {"agree": 4, "disagree": 0}, "on_each_pair's_order": {"agree": 5, "disagree": 0, "too_close_to_tell": 1}, "mean_difference": 0.332, "mean_absolute_difference_as_percent_of_the_mean_size": 14.8, "mean_absolute_difference_in_changes_between_members_as_percent_of_their_mean_size": 56.2}, "B2GP-PLYP-D3(BJ) against ωB97M-V": {"on_each_member's_sign": {"agree": 4, "disagree": 0}, "on_each_pair's_order": {"agree": 4, "disagree": 0, "too_close_to_tell": 2}, "mean_difference": 0.135, "mean_absolute_difference_as_percent_of_the_mean_size": 5.8, "mean_absolute_difference_in_changes_between_members_as_percent_of_their_mean_size": 24.7}, "CCSD(T) against ωB97M-V": {"on_each_member's_sign": {"agree": 3, "disagree": 0}, "on_each_pair's_order": {"agree": 3, "disagree": 0}, "mean_difference": 0.183, "mean_absolute_difference_as_percent_of_the_mean_size": 7.5, "mean_absolute_difference_in_changes_between_members_as_percent_of_their_mean_size": 14.3}}}, {"quantity": "the threshold at 0 K of dissociative ionisation, in eV", "methods_and_checks": ["A threshold is the least energy that an electron has to bring for the parts at rest, with no barrier or resonance calculated, and a negative one means that the step gives out energy. Single points in PySCF, in a triple-zeta basis with diffuse functions (quadruple zeta for CCSD(T)), on ωB97X-D3(BJ) structures, with a shared spin–orbit shift and, unless the value is vertical, zero-point energy. A member may never have been made. Each ion has the lowest form that any start reached. Other isomers weren't searched for, and may lie lower. The check that follows covers only the members that are marked as within it. On 16 measured thresholds of dissociative ionisation (of halomethanes, three hydrides and three carbonyls), ωB97M-V is off by a mean of 0.25 eV (2.1%), which passes the limit of 3% that was set beforehand, as do its trends."], "members": [{"member": "e⁻ + V(OMe) → V⁺ + OCH3 + 2 e⁻", "note": "ωB97M-V is 0.41 eV from CCSD(T) for this value, so the main value is unsure.", "ωB97M-V": 10.33, "PBE0-D3(BJ)": 10.5, "r²SCAN-D4": 10.74, "B2GP-PLYP-D3(BJ)": 10.42, "CCSD(T)": 10.74}, {"member": "e⁻ + V(OMe)2 → V(OMe)⁺ + OCH3 + 2 e⁻", "ωB97M-V": 11.13, "PBE0-D3(BJ)": 11.1, "r²SCAN-D4": 11.13, "B2GP-PLYP-D3(BJ)": 11.29, "CCSD(T)": 11.46}, {"member": "e⁻ + V(OMe)3 → V(OMe)2⁺ + OCH3 + 2 e⁻", "ωB97M-V": 10.42, "PBE0-D3(BJ)": 10.34, "r²SCAN-D4": 10.58, "B2GP-PLYP-D3(BJ)": 10.41, "CCSD(T)": 10.67}, {"member": "e⁻ + V(OMe)4 → V(OMe)3⁺ + OCH3 + 2 e⁻", "ωB97M-V": 10.1, "PBE0-D3(BJ)": 9.94, "r²SCAN-D4": 9.92, "B2GP-PLYP-D3(BJ)": 9.94}], "agreement": {"margin": 0.05, "all methods": {"on_each_member's_sign": {"agree": 4, "disagree": 0}, "on_each_pair's_order": {"agree": 5, "disagree": 1}}, "PBE0-D3(BJ) against ωB97M-V": {"on_each_member's_sign": {"agree": 4, "disagree": 0}, "on_each_pair's_order": {"agree": 5, "disagree": 1}, "mean_difference": -0.025, "mean_absolute_difference_as_percent_of_the_mean_size": 1.0, "mean_absolute_difference_in_changes_between_members_as_percent_of_their_mean_size": 32.7}, "r²SCAN-D4 against ωB97M-V": {"on_each_member's_sign": {"agree": 4, "disagree": 0}, "on_each_pair's_order": {"agree": 5, "disagree": 1}, "mean_difference": 0.0975, "mean_absolute_difference_as_percent_of_the_mean_size": 1.8, "mean_absolute_difference_in_changes_between_members_as_percent_of_their_mean_size": 60.7}, "B2GP-PLYP-D3(BJ) against ωB97M-V": {"on_each_member's_sign": {"agree": 4, "disagree": 0}, "on_each_pair's_order": {"agree": 5, "disagree": 0, "too_close_to_tell": 1}, "mean_difference": 0.02, "mean_absolute_difference_as_percent_of_the_mean_size": 1.0, "mean_absolute_difference_in_changes_between_members_as_percent_of_their_mean_size": 33.3}, "CCSD(T) against ωB97M-V": {"on_each_member's_sign": {"agree": 3, "disagree": 0}, "on_each_pair's_order": {"agree": 2, "disagree": 1}, "mean_difference": 0.33, "mean_absolute_difference_as_percent_of_the_mean_size": 3.1, "mean_absolute_difference_in_changes_between_members_as_percent_of_their_mean_size": 20.0}}}, {"quantity": "the threshold at 0 K of dissociative attachment, with the electron on what remains, in eV", "methods_and_checks": ["A threshold is the least energy that an electron has to bring for the parts at rest, with no barrier or resonance calculated, and a negative one means that the step gives out energy. Single points in PySCF, in a triple-zeta basis with diffuse functions (quadruple zeta for CCSD(T)), on ωB97X-D3(BJ) structures, with a shared spin–orbit shift and, unless the value is vertical, zero-point energy. A member may never have been made. Each ion has the lowest form that any start reached. Other isomers weren't searched for, and may lie lower. Thresholds of attachment aren't checked against measurements."], "members": [{"member": "e⁻ + V(OMe) → V⁻ + OCH3", "ωB97M-V": 3.25, "PBE0-D3(BJ)": 3.33, "r²SCAN-D4": 3.46, "B2GP-PLYP-D3(BJ)": 3.41, "CCSD(T)": 3.5}, {"member": "e⁻ + V(OMe)2 → V(OMe)⁻ + OCH3", "ωB97M-V": 3.98, "PBE0-D3(BJ)": 4.07, "r²SCAN-D4": 4.16, "B2GP-PLYP-D3(BJ)": 4.27, "CCSD(T)": 4.27}, {"member": "e⁻ + V(OMe)3 → V(OMe)2⁻ + OCH3", "note": "In the reference determinant of CCSD(T), V(OMe)2⁻ is a mixture of spins (⟨S²⟩ is 2.50, against 2.00 for a pure triplet), which makes CCSD(T) and B2GP-PLYP-D3(BJ) less sure.", "ωB97M-V": 2.96, "PBE0-D3(BJ)": 3.07, "r²SCAN-D4": 3.29, "B2GP-PLYP-D3(BJ)": 3.31, "CCSD(T)": 3.26}, {"member": "e⁻ + V(OMe)4 → V(OMe)3⁻ + OCH3", "ωB97M-V": 2.55, "PBE0-D3(BJ)": 2.6, "r²SCAN-D4": 3.12, "B2GP-PLYP-D3(BJ)": 3.05}], "agreement": {"margin": 0.05, "all methods": {"on_each_member's_sign": {"agree": 4, "disagree": 0}, "on_each_pair's_order": {"agree": 6, "disagree": 0}}, "PBE0-D3(BJ) against ωB97M-V": {"on_each_member's_sign": {"agree": 4, "disagree": 0}, "on_each_pair's_order": {"agree": 6, "disagree": 0}, "mean_difference": 0.0825, "mean_absolute_difference_as_percent_of_the_mean_size": 2.6, "mean_absolute_difference_in_changes_between_members_as_percent_of_their_mean_size": 4.1}, "r²SCAN-D4 against ωB97M-V": {"on_each_member's_sign": {"agree": 4, "disagree": 0}, "on_each_pair's_order": {"agree": 6, "disagree": 0}, "mean_difference": 0.323, "mean_absolute_difference_as_percent_of_the_mean_size": 10.1, "mean_absolute_difference_in_changes_between_members_as_percent_of_their_mean_size": 28.2}, "B2GP-PLYP-D3(BJ) against ωB97M-V": {"on_each_member's_sign": {"agree": 4, "disagree": 0}, "on_each_pair's_order": {"agree": 6, "disagree": 0}, "mean_difference": 0.325, "mean_absolute_difference_as_percent_of_the_mean_size": 10.2, "mean_absolute_difference_in_changes_between_members_as_percent_of_their_mean_size": 23.6}, "CCSD(T) against ωB97M-V": {"on_each_member's_sign": {"agree": 3, "disagree": 0}, "on_each_pair's_order": {"agree": 3, "disagree": 0}, "mean_difference": 0.28, "mean_absolute_difference_as_percent_of_the_mean_size": 8.2, "mean_absolute_difference_in_changes_between_members_as_percent_of_their_mean_size": 4.9}}}]}